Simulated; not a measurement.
{"subject": "A step of wet etching: the P–O bond of PO(OH)₂–OPO(OH)₂, attacked in water by OH⁻, with 3 further water molecules", "context": "The cluster is a free molecule that stands for one site of phosphosilicate glass, with no lattice to hold it. The etchant is met in TMAH, KOH and ammonia baths. Clusters and etchants are crossed systematically, so this needn't be a workable etch, and one step's rate isn't a film's etch rate.", "cluster_smiles": "O=P(O)(O)[O:2][P:1](=O)(O)O", "etchant_smiles": "[OH-:3]", "numbered_atoms": "1 is the centre, 2 leaves it, and 3 or an atom like it attacks. Protons on N, O, S and halogens are free to move, so the names are of the starting forms.", "total_charge": -1, "method": {"search": "A learned potential (OrbMol-v2), with a correction for the solvent that we fitted to DFT, searched at random for the complexes, intermediates and saddles, with protons passing directly or by way of the other molecules. It kept only paths on which the named etchant breaks the named bond, though a water may bind the centre too, and which leave the cluster's other bonds whole. So an attack by another of the molecules, on another bond or on a capping group may be faster. Most of that search ran on a quicker network that we taught to copy the potential, which then refined the lowest. All structures are closed shells, so no path by way of radicals, or of the solid's own electrons and holes, was searched.", "structures_and_vibrations": "B3LYP-D4 in PySCF, in a C-PCM continuum of water with SMD's radii (but at least 2 Å for metals), then converged the lowest candidates, followed each saddle downhill to both its ends by relaxations in short steps, and gave the vibrations, by differences of its forces. Its basis is def2-SVP on H to F, and def2-TZVP on heavier atoms without the main groups' f functions, with diffuse functions on N, chalcogens and halogens. Every structure, vibration and energy here is from DFT or beyond. ", "energies": "Final energies are single points by PySCF, in the def2-TZVPD basis with density fitting, in SMD's continuum of water at 25 °C, with SMD18's radii for Br and I and at least 2 Å for each metal. Elements past Kr have def2's scalar-relativistic core potentials, and there is no other relativity, no spin–orbit coupling and no counterpoise correction. The second continuum is C-PCM, with 1.2 times the van der Waals radii (1.32 Å for H, and at least 2.4 Å for metals) and no surface tensions. The values in a vacuum are on the same structures. There most ions with two or more negative charges don't bind their last electrons, which only the basis holds in. CCSD(T) is a composite estimate of its basis limit in a vacuum, with ωB97M-V's solvation energy added: Hartree–Fock in quadruple zeta, MP2's correlation extrapolated from triple and quadruple zeta (both by PySCF), and Psi4's DLPNO-CCSD(T) less its local MP2 in triple zeta, with its normal cut-offs, but for a tight one on pairs and looser ones on triples. The bases are jun-cc-pV(n+d)Z for H, B to F and Al to Cl, cc-pwCVnZ for the d block, and aug-cc-pwCVnZ less its highest diffuse shell for the heavier p block, with core potentials from Cu on. The d block's outer cores and the heavier p block's d shells are correlated, and other cores are frozen. On 14 small reactions of ours, the local approximation was 0.014 eV (0.6% of their mean size) from canonical CCSD(T) on average, and at most 0.04 eV (3%), and bound every complex a little too weakly.", "charges_and_bond_orders": "Charges, Wiberg's bond orders (both in intrinsic atomic orbitals) and frontier levels are ωB97M-V's in SMD. Atoms are numbered by their lines in that point's own structure, and angles are in degrees.", "free_energies": "A free energy adds to each method's energy the zero-point and thermal terms of a rigid rotor and harmonic oscillator, with Grimme's free-rotor entropy for soft modes, at 1 mol/L. Each state is the lowest arrangement that was found for it, with no symmetry number or entropy of conformers, so values are for one bond. Changes of conformer and of hydrogen bonds, the moves of protons away from an intermediate's centre or within the reactants' and products' complexes, and a metal's uptake of water are all taken to be fast.", "barriers_and_rates": "The barrier is the largest rise in free energy along the path, from the separate reactants, their complex, or any intermediate that is reached before that rise's top. B3LYP-D4, with estimated thermal terms, judges which minima off the path are so reached. But where such a minimum seemed deep enough to raise the barrier, and its way in lay within about 30 kJ/mol of that top, ωB97M-V at 25 °C settles it for all methods. Every method's barrier is along the path that is lowest by ωB97M-V, which needn't be its own lowest. Rates are Eyring's, with no tunnelling or recrossing. The continuum is that of pure water at 25 °C at every temperature, which is a rough stand-in for a hot or concentrated bath, and its own entropy is counted in the energy. Bringing molecules together costs a gas's entropy here, so a barrier from the separate reactants probably grows too fast with temperature, by roughly 15 kJ/mol in 100 K, and these rates give no reliable activation energy."}, "known_errors": "These calculations missed their check against measurements, in every method. On 31 measured rates of molecules in water, ωB97M-V's barriers are 13 kJ/mol (17%) off on average, which is over a hundredfold in rate. It orders 49 of 53 clearly different pairs of molecules' rates rightly, but its differences are about as far off as the measured ones are large. Against 19 etch rates of Si, Ge and their compounds, each taken as one site's barrier, it's 27 kJ/mol (30%) off, and orders only 16 of 21 clear pairs rightly, so it doesn't predict selectivities. Its 22 activation energies are 30 kJ/mol (51%) too low on average. No molecule tested an oxidation, fluoride's attack on Si, or any bond of Si or Ge but Si–O, and nothing tested HfO₂, ZrO₂, a low-k film or any III–V compound but AlN. For 11 hydrolyses on phosphorus, ωB97M-V's barriers are 12 kJ/mol (12%) off on average. Water's own path also runs in such a bath, so a barrier above water's doesn't mean that this etchant slows the step. In our own tests, three new searches in place of the one, with an earlier and less thorough way of following them up, moved 102 barriers by 4 kJ/mol (6%) on average, 13 of them by over 10, and by at most 26. Converging and vibrating the structures again in a triple-zeta basis on every atom moved 21 smaller cases' barriers by 1.2 kJ/mol (1.4%) on average, and by at most 4. The forces leave out the grid's response. Adding it, on a finer grid, moved 34 structures' free energies by 0.3 kJ/mol on average (0.4% of a typical barrier), and by at most 3.", "separate_reactants": {"about": "The zero of every level is the cluster alone at 1 mol/L, and the etchant together with its waters at 1 mol/L, each in the continuum.", "cluster": {"centre": "P6", "centre's_charge": 2.28, "centre's_neighbours": [{"atoms": "P6–O5", "group": "O(P), which leaves", "length_ang": 1.608, "bond_order": 0.7, "charge": -0.93, "hydrogen_bonds_accepted": 0}, {"atoms": "P6–O7", "group": "O", "length_ang": 1.475, "bond_order": 1.2, "charge": -1.03, "hydrogen_bonds_accepted": 1, "angle_from_the_leaving_atom": 110}, {"atoms": "P6–O8", "group": "OH", "length_ang": 1.564, "bond_order": 0.82, "charge": -0.83, "hydrogen_bonds_accepted": 0, "angle_from_the_leaving_atom": 106}, {"atoms": "P6–O9", "group": "OH", "length_ang": 1.561, "bond_order": 0.82, "charge": -0.83, "hydrogen_bonds_accepted": 0, "angle_from_the_leaving_atom": 104}], "highest_filled_eV": -11.633, "lowest_empty_eV": 0.634}, "etchant_with_its_waters": {"molecules": "OH⁻ + 3 H₂O", "highest_filled_eV": -9.85}}, "mechanism": "dissociative: the bond breaks before the new group binds", "lowest_path_found": [{"point": "the reactants' complex", "molecules": "H₂P₂O₇²⁻ + H₃O⁺ + 3 H₂O", "free_energy_at_25_C_kJ_per_mol": {"ωB97M-V": -115.8, "PBE0-D3(BJ)": -126.9, "r²SCAN-D4": -129.0, "LC-ωPBE-D3(BJ)": -117.6, "ωB97M-V in C-PCM": -112.7}, "energy_without_thermal_terms_by_ωB97M-V_kJ_per_mol": -203.2, "centre": "P6", "centre's_charge": 2.23, "centre's_neighbours": [{"atoms": "P6–O5", "group": "O(P), which leaves", "length_ang": 1.623, "bond_order": 0.66, "charge": -0.97, "hydrogen_bonds_accepted": 0}, {"atoms": "P6–O7", "group": "O", "length_ang": 1.514, "bond_order": 1.01, "charge": -1.04, "hydrogen_bonds_accepted": 2, "angle_from_the_leaving_atom": 106}, {"atoms": "P6–O8", "group": "O", "length_ang": 1.493, "bond_order": 1.1, "charge": -1.07, "hydrogen_bonds_accepted": 1, "angle_from_the_leaving_atom": 108}, {"atoms": "P6–O9", "group": "OH", "length_ang": 1.581, "bond_order": 0.79, "charge": -0.89, "hydrogen_bonds_accepted": 0, "angle_from_the_leaving_atom": 103}]}, {"point": "held point 1", "what": "No lower saddle was found for this part, in which P6–O5 breaks, H17 moves from O9 to O11, H18 moves from O10 to O5 and H19 moves from O11 to O10. In its place this is the structure relaxed with O5–P6 held apart, from which DFT falls to the bonded side when it's let go.", "force_left_on_that_bond_eV_per_ang": 0.1, "free_energy_at_25_C_kJ_per_mol": {"ωB97M-V": -7.4, "PBE0-D3(BJ)": -13.3, "r²SCAN-D4": -20.3, "LC-ωPBE-D3(BJ)": 5.1, "ωB97M-V in C-PCM": -11.2}, "energy_without_thermal_terms_by_ωB97M-V_kJ_per_mol": -80.5, "note": "By ωB97M-V, with the thermal terms, it lies under a neighbouring minimum, and so is no barrier from that side.", "centre": "P6", "centre's_charge": 2.16, "centre's_neighbours": [{"atoms": "P6–O5", "group": "OH(P), which leaves", "length_ang": 3.327, "bond_order": 0, "charge": -0.9, "hydrogen_bonds_accepted": 0}, {"atoms": "P6–O7", "group": "O", "length_ang": 1.476, "bond_order": 1.26, "charge": -1.02, "hydrogen_bonds_accepted": 0, "angle_from_the_leaving_atom": 92}, {"atoms": "P6–O8", "group": "O", "length_ang": 1.49, "bond_order": 1.15, "charge": -0.98, "hydrogen_bonds_accepted": 2, "angle_from_the_leaving_atom": 88}, {"atoms": "P6–O9", "group": "O", "length_ang": 1.483, "bond_order": 1.21, "charge": -0.99, "hydrogen_bonds_accepted": 1, "angle_from_the_leaving_atom": 91}]}, {"point": "intermediate 1", "what": "an intermediate with the bond broken and nothing in its place", "molecules": "H₃PO₄ + PO₃⁻ + 4 H₂O", "free_energy_at_25_C_kJ_per_mol": {"ωB97M-V": -4.9, "PBE0-D3(BJ)": -12.0, "r²SCAN-D4": -18.8, "LC-ωPBE-D3(BJ)": 8.3, "ωB97M-V in C-PCM": -9.4}, "energy_without_thermal_terms_by_ωB97M-V_kJ_per_mol": -78.4, "centre": "P6", "centre's_charge": 2.17, "centre's_neighbours": [{"atoms": "P6–O5", "group": "OH(P), which leaves", "length_ang": 4.343, "bond_order": 0, "charge": -0.88, "hydrogen_bonds_accepted": 1}, {"atoms": "P6–O7", "group": "O", "length_ang": 1.475, "bond_order": 1.27, "charge": -1.01, "hydrogen_bonds_accepted": 0, "angle_from_the_leaving_atom": 157}, {"atoms": "P6–O8", "group": "O", "length_ang": 1.492, "bond_order": 1.15, "charge": -0.97, "hydrogen_bonds_accepted": 2, "angle_from_the_leaving_atom": 51}, {"atoms": "P6–O9", "group": "O", "length_ang": 1.481, "bond_order": 1.22, "charge": -0.99, "hydrogen_bonds_accepted": 1, "angle_from_the_leaving_atom": 72}]}, {"point": "held point 2", "what": "No lower saddle was found for this part, in which P6–O10 forms. In its place this is the structure relaxed with P6–O10 held apart, from which DFT falls to the bonded side when it's let go.", "force_left_on_that_bond_eV_per_ang": 0.05, "free_energy_at_25_C_kJ_per_mol": {"ωB97M-V": -6.1, "PBE0-D3(BJ)": -10.0, "r²SCAN-D4": -19.2, "LC-ωPBE-D3(BJ)": 8.1, "ωB97M-V in C-PCM": -9.1}, "energy_without_thermal_terms_by_ωB97M-V_kJ_per_mol": -80.6, "note": "By ωB97M-V, with the thermal terms, it lies under a neighbouring minimum, and so is no barrier from that side.", "centre": "P6", "centre's_charge": 2.16, "centre's_neighbours": [{"atoms": "P6–O5", "group": "OH(P), which leaves", "length_ang": 4.951, "bond_order": 0, "charge": -0.89, "hydrogen_bonds_accepted": 0}, {"atoms": "P6–O7", "group": "O", "length_ang": 1.492, "bond_order": 1.14, "charge": -0.97, "hydrogen_bonds_accepted": 2, "angle_from_the_leaving_atom": 39}, {"atoms": "P6–O8", "group": "O", "length_ang": 1.476, "bond_order": 1.26, "charge": -1.02, "hydrogen_bonds_accepted": 0, "angle_from_the_leaving_atom": 128}, {"atoms": "P6–O9", "group": "O", "length_ang": 1.481, "bond_order": 1.22, "charge": -1.0, "hydrogen_bonds_accepted": 1, "angle_from_the_leaving_atom": 99}, {"atoms": "P6–O10", "group": "OH₂", "length_ang": 3.328, "bond_order": 0, "charge": -0.79, "hydrogen_bonds_accepted": 1, "angle_from_the_leaving_atom": 50}]}, {"point": "the products' complex", "molecules": "H₃PO₄ + H₂PO₄⁻ + 3 H₂O", "free_energy_at_25_C_kJ_per_mol": {"ωB97M-V": -143.9, "PBE0-D3(BJ)": -151.0, "r²SCAN-D4": -152.4, "LC-ωPBE-D3(BJ)": -142.3, "ωB97M-V in C-PCM": -148.0}, "energy_without_thermal_terms_by_ωB97M-V_kJ_per_mol": -227.4, "centre": "P6", "centre's_charge": 2.24, "centre's_neighbours": [{"atoms": "P6–O5", "group": "OH(P), which leaves", "length_ang": 3.488, "bond_order": 0, "charge": -0.9, "hydrogen_bonds_accepted": 0}, {"atoms": "P6–O7", "group": "O", "length_ang": 1.515, "bond_order": 1.01, "charge": -1.03, "hydrogen_bonds_accepted": 2}, {"atoms": "P6–O8", "group": "OH", "length_ang": 1.579, "bond_order": 0.8, "charge": -0.89, "hydrogen_bonds_accepted": 0}, {"atoms": "P6–O9", "group": "O", "length_ang": 1.511, "bond_order": 1.01, "charge": -1.03, "hydrogen_bonds_accepted": 2}, {"atoms": "P6–O12", "group": "OH", "length_ang": 1.6, "bond_order": 0.75, "charge": -0.86, "hydrogen_bonds_accepted": 0}]}], "barrier": {"at_25_C_kJ_per_mol": {"ωB97M-V": 110.9, "PBE0-D3(BJ)": 116.8, "r²SCAN-D4": 110.2, "LC-ωPBE-D3(BJ)": 125.8}, "range_over_the_methods_kJ_per_mol": 22.2, "that_range_as_percent_of_ωB97M-V's_barrier": 20, "by_ωB97M-V_it_runs": "from the reactants' complex to intermediate 1", "its_parts_by_ωB97M-V_kJ_per_mol": {"energy_in_a_vacuum": 80.9, "the_continuum": 43.9, "zero_point_energy": -5.6, "thermal_enthalpy": 5.4, "minus_T_times_entropy": -13.8}, "the_same_rise_by_the_structures'_B3LYP-D4_kJ_per_mol": 102.1}, "rates": [{"celsius": 25, "barrier_by_ωB97M-V_kJ_per_mol": 110.9, "log10_of_the_rate_per_second_with_1_mol_per_L_of_etchant": {"ωB97M-V": -6.6, "PBE0-D3(BJ)": -7.7, "r²SCAN-D4": -6.5, "LC-ωPBE-D3(BJ)": -9.3, "ωB97M-V in C-PCM": -5.4}, "log10_of_the_dilute_rate_constant_from_the_separate_reactants_by_ωB97M-V_L_per_mol_s": "so high that the reactants' meeting would limit it"}, {"celsius": 80, "barrier_by_ωB97M-V_kJ_per_mol": 108.9, "log10_of_the_rate_per_second_with_1_mol_per_L_of_etchant": {"ωB97M-V": -3.2, "PBE0-D3(BJ)": -4.2, "r²SCAN-D4": -3.1, "LC-ωPBE-D3(BJ)": -5.5, "ωB97M-V in C-PCM": -2.2}}], "another_path": {"mechanism": "direct: no adduct of the new group was found to lie on the path", "points": ["the reactants' complex", {"point": "saddle 1", "what": "Between the two ends of its descents, P6–O12 forms and P6–O5 breaks.", "unstable_mode_per_cm": "170i", "that_mode_mostly_changes": ["O5–P6", "P6–O12"], "free_energy_at_25_C_kJ_per_mol": {"ωB97M-V": -3.9, "PBE0-D3(BJ)": -4.8, "r²SCAN-D4": -16.3, "LC-ωPBE-D3(BJ)": 8.1, "ωB97M-V in C-PCM": 4.3}, "energy_without_thermal_terms_by_ωB97M-V_kJ_per_mol": -82.3, "centre": "P6", "centre's_charge": 2.16, "centre's_neighbours": [{"atoms": "P6–O5", "group": "O(P), which leaves", "length_ang": 2.417, "bond_order": 0.12, "charge": -1.02, "hydrogen_bonds_accepted": 1}, {"atoms": "P6–O7", "group": "O", "length_ang": 1.484, "bond_order": 1.16, "charge": -1.02, "hydrogen_bonds_accepted": 1, "angle_from_the_leaving_atom": 93}, {"atoms": "P6–O8", "group": "O", "length_ang": 1.49, "bond_order": 1.14, "charge": -1.03, "hydrogen_bonds_accepted": 1, "angle_from_the_leaving_atom": 91}, {"atoms": "P6–O9", "group": "O", "length_ang": 1.497, "bond_order": 1.1, "charge": -1.01, "hydrogen_bonds_accepted": 2, "angle_from_the_leaving_atom": 90}, {"atoms": "P6–O12", "group": "OH₂", "length_ang": 2.518, "bond_order": 0.09, "charge": -0.77, "hydrogen_bonds_accepted": 0, "angle_from_the_leaving_atom": 178}]}, "the products' complex"], "barrier_at_25_C_kJ_per_mol": {"ωB97M-V": 111.9, "PBE0-D3(BJ)": 122.1, "r²SCAN-D4": 112.7, "LC-ωPBE-D3(BJ)": 125.7, "ωB97M-V in C-PCM": 117.0}}, "net_reaction": {"about": "That bond's reaction with the neutral reagent, between separate molecules in the continuum with no explicit water, each at 1 mol/L but for water, which is pure. Against eight measured equilibria, ωB97M-V's net reactions are 28 kJ/mol (109%) too favourable for the four in which HF replaces a borate's OH, and 6 (47%) off on average for the rest.", "smiles": "O + O=P(O)(O)OP(=O)(O)O >> O=P(O)(O)O + O=P(O)(O)O", "free_energy_at_25_C_kJ_per_mol": {"ωB97M-V": -27.7, "PBE0-D3(BJ)": -26.0, "r²SCAN-D4": -27.0, "LC-ωPBE-D3(BJ)": -25.9, "CCSD(T)": -26.2, "ωB97M-V in C-PCM": -25.3}, "energy_without_thermal_terms_by_ωB97M-V_kJ_per_mol": -11.7}, "other_saddles_or_held_points": {"about": "These are the structures' own B3LYP-D4 energies, with no thermal terms, above the reactants' complex. None is on the paths above.", "list": [{"between": ["the reactants' complex", "an intermediate with the bond broken and nothing in its place"], "is_a_saddle": false, "energy_kJ_per_mol": 116.4, "changing_bonds_ang": ["O–P 3.33"]}, {"between": ["the products' complex", "an intermediate with the bond broken and nothing in its place"], "is_a_saddle": false, "energy_kJ_per_mol": 129.3, "changing_bonds_ang": ["P–O 3.33"]}]}, "starts_in_the_search": 9406, "series": ["PO(OH)₂ bound to a bridge, in which what changes is the group that leaves", "PO(OH)₂–OPO(OH)₂ with each etchant"], "structures_ang": {"the separate cluster": ["O -0.578 -0.201 -2.831", "P -0.527 -0.591 -1.422", "O -1.916 -0.694 -0.712", "O 0.151 -1.978 -1.102", "O 0.312 0.488 -0.564", "P 0.340 0.759 1.021", "O -0.863 0.176 1.643", "O 1.729 0.255 1.533", "O 0.574 2.297 1.148", "H -1.868 -0.530 0.266", "H 1.006 -2.145 -1.539", "H 1.813 -0.707 1.668", "H -0.173 2.870 0.891"], "the reactants' complex": ["O 1.961 -0.163 -0.943", "P 1.697 -0.164 0.630", "O 2.516 -1.229 1.284", "O 1.807 1.234 1.181", "O 0.128 -0.571 0.746", "P -0.985 -1.085 -0.317", "O -0.511 -0.634 -1.681", "O -2.318 -0.605 0.152", "O -0.926 -2.659 -0.179", "O -0.502 2.074 -2.011", "O -2.262 1.736 1.488", "O -0.131 2.717 0.453", "O 1.484 -3.577 0.279", "H 1.953 -2.792 0.661", "H 0.675 2.147 0.767", "H -0.585 1.087 -1.971", "H 1.119 -0.310 -1.464", "H 0.007 -3.044 -0.069", "H -2.328 0.850 1.039", "H -2.184 1.543 2.435", "H -0.968 2.349 0.927", "H -0.270 2.505 -0.543", "H -1.355 2.396 -2.343", "H 1.979 -3.805 -0.522"], "held point 1": ["O -0.523 -0.675 -2.874", "P 0.581 -1.246 -1.916", "O 1.643 -0.123 -1.629", "O 1.223 -2.439 -2.518", "O -0.187 -1.515 -0.564", "P -2.155 0.548 1.148", "O -3.372 -0.139 0.674", "O -1.580 1.674 0.360", "O -1.501 0.156 2.419", "O 1.297 -2.187 1.450", "O 1.241 0.281 2.592", "O 1.201 1.640 0.175", "O -1.613 1.613 -2.370", "H 1.428 0.579 -0.907", "H 2.186 -2.436 1.154", "H -1.689 1.686 -1.388", "H 0.260 0.318 2.678", "H 0.403 -1.801 0.217", "H 1.409 -1.335 1.940", "H 1.603 0.548 3.450", "H 0.230 1.786 0.207", "H 1.390 1.220 1.045", "H -2.525 1.625 -2.699", "H -0.949 0.223 -2.644"], "intermediate 1": ["O 0.657 1.040 -0.969", "P 1.580 0.452 0.168", "O 2.798 -0.158 -0.425", "O 1.969 1.607 1.147", "O 0.692 -0.532 1.016", "P -2.767 -0.112 -1.575", "O -4.175 0.150 -1.932", "O -1.982 0.941 -0.868", "O -2.117 -1.401 -1.905", "O -0.101 -2.511 -0.358", "O -1.656 0.851 1.959", "O 0.051 2.948 2.208", "O 2.272 -2.529 -1.735", "H 2.561 -1.697 -1.288", "H 1.208 2.164 1.550", "H -0.795 -2.146 -0.953", "H -0.337 0.988 -0.853", "H 0.341 -1.358 0.487", "H -1.977 0.958 1.042", "H -0.901 0.241 1.844", "H -0.678 2.274 2.158", "H -0.236 3.681 1.642", "H 0.699 -2.639 -0.926", "H 2.894 -3.209 -1.434"], "held point 2": ["O 1.541 -0.813 -0.119", "P 0.931 -0.642 1.324", "O -0.258 0.389 1.212", "O 2.005 -0.238 2.266", "O 0.241 -1.982 1.748", "P -0.917 0.019 -2.629", "O -0.187 -1.147 -2.051", "O -2.123 -0.215 -3.446", "O -0.392 1.384 -2.399", "O -2.757 -0.297 0.126", "O 0.447 2.515 0.013", "O -1.494 -2.719 -0.022", "O 2.965 2.182 1.111", "H 3.708 1.965 0.527", "H -2.141 -1.979 0.071", "H -0.007 1.288 0.761", "H 0.883 -0.938 -0.870", "H -3.509 -0.021 0.671", "H 1.412 2.486 0.225", "H 0.340 2.196 -0.909", "H -0.456 -2.329 1.077", "H -1.024 -2.477 -0.845", "H 2.751 1.339 1.570", "H -1.959 0.034 0.590"], "the products' complex": ["O 1.444 0.893 -2.556", "P 2.215 1.589 -1.372", "O 2.561 0.483 -0.303", "O 3.437 2.260 -1.861", "O 1.217 2.604 -0.693", "P -0.420 0.560 1.612", "O 0.688 -0.411 1.259", "O -1.668 -0.204 2.205", "O -0.817 1.496 0.493", "O -0.910 0.051 -1.917", "O -0.194 -2.258 -0.549", "O 0.021 1.502 2.827", "O -2.550 -2.219 0.806", "H -1.764 -2.391 0.232", "H 0.266 -1.695 0.121", "H -2.029 -0.975 1.650", "H 0.400 2.200 -0.240", "H -0.719 -0.852 -1.577", "H 0.419 -2.967 -0.793", "H 1.811 0.131 0.290", "H 0.378 1.028 3.597", "H -1.035 0.584 -1.098", "H -3.257 -1.951 0.199", "H 0.506 0.543 -2.334"], "saddle 1": ["O -2.968 -1.017 2.336", "P -2.251 -0.846 1.049", "O -3.316 -0.688 -0.135", "O -1.435 -2.191 0.727", "O -1.260 0.310 0.891", "P -0.257 0.315 -1.309", "O 0.485 1.575 -1.056", "O -1.606 0.348 -1.942", "O 0.366 -1.014 -1.017", "O 1.866 2.465 1.075", "O 2.134 -1.381 1.009", "O 0.834 0.224 -3.577", "O 0.856 0.443 2.282", "H -2.868 -0.325 -0.945", "H -0.727 -2.014 0.060", "H 1.510 3.327 1.338", "H 1.291 1.299 1.920", "H 1.393 2.224 0.237", "H 1.409 -0.324 1.883", "H 1.556 -1.311 0.207", "H 0.562 1.005 -4.085", "H 0.465 -0.525 -4.072", "H 2.012 -2.284 1.340", "H -0.049 0.385 1.782"]}, "run_times": ["search by a learned potential (OrbMol-v2) plus a model of solvation (24 atoms): 549 s on 32 vCPUs (AMD EPYC).", "convergence of saddles, with the descents to their ends, by B3LYP-D4 in C-PCM water, in PySCF, 5 runs (24 atoms): 401 to 650 s each on 8 vCPUs (AMD EPYC).", "relaxation of the lowest candidates by B3LYP-D4 in C-PCM water, in PySCF, 3 runs (24 atoms): 276 to 368 s each on 8 vCPUs (AMD EPYC).", "vibrations by B3LYP-D4 in C-PCM water, in PySCF, 7 runs (13 to 24 atoms): 188 to 1,008 s each on 16 vCPUs (AMD EPYC, Intel Xeon).", "def2-TZVPD single points in PySCF, in four functionals in SMD water, and in ωB97M-V also in C-PCM and a vacuum, 12 runs (3 to 24 atoms): 18 to 1,617 s each on 4 vCPUs (AMD EPYC, Intel Xeon).", "search by a learned potential (OrbMol-v2) plus a model of solvation, 2 runs (11 to 13 atoms): 131 to 298 s each on 16 vCPUs (AMD EPYC).", "relaxation of the lowest candidates by B3LYP-D4 in C-PCM water, in PySCF, 4 runs (3 to 13 atoms): 17 to 164 s each on 4 vCPUs (AMD EPYC).", "vibrations by B3LYP-D4 in C-PCM water, in PySCF, 3 runs (3 to 11 atoms): 7 to 101 s each on 4 vCPUs (AMD EPYC).", "search by a learned potential (OrbMol-v2) plus a model of solvation, 2 runs (3 to 8 atoms): 10 to 161 s each on 4 vCPUs (AMD EPYC)."]}